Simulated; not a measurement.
{"material": "amorphous SiO₂/largely crystalline HfO₂ with an oxide layer of 75% Lu and 25% Pm", "family": "dipole layers between amorphous silica and largely crystalline hafnia", "design": {"dopant": "Pm", "codopant": "Lu", "share": 75}, "added_cations_1e14_per_cm2": {"Lu": 5.44, "Pm": 1.81}, "method": "Learned potentials made this structure. NEP89 quenched the two films, and PET-MAD relaxed them, and then, with every mass set to 25 u, melted the middle of the stack at 5000 K, held it at 3200 K for 4.5 ps, cooled it to 1400 K in 9 ps and then to 100 K, and relaxed it. r²SCAN in our DFT code at 500 eV (PAW, Γ point, dipole correction) then relaxed it for up to 12 steps, towards 0.12 eV/Å. Atoms tagged 0 stayed where the potentials put them, and those tagged 2 moved as one body. The undoped stacks' and crystalline oxides' values were calculated beforehand in our DFT code, with the same PAW files. A threshold shift is the vacuum step of a blank, which is the same stack with a layer of HfO₂, less this stack's. The learned potential is poor for open 4f shells, so it melted La in place of Pm, and only the DFT relaxation tells the two apart. There Pm is trivalent, with its 4f electrons held in the core, so their levels are left out of the gap.", "check_against_measurements": "This method missed its check: for six elements, differences between mean shifts were 0.32 V off, where 0.25 was allowed and predicting no change gives 0.44. That supports a large change's direction, and not its size. The other quantities are unchecked. No measured shift was compared for Lu. No measured shift was compared for Pm.", "limits": "There is no silicon channel, gate metal or fixed charge, and the layer was put at the interface by hand. The potentials have no explicit long-range electrostatics. PET-MAD's energies favour large dipoles more than r²SCAN's do, so it probably exaggerates differences between layers. The slab's free faces can set its gap. The melt's height is fixed by an assumed volume for each oxide, which the added thickness mostly repeats.", "note": "This is one small glass. Its step scatters from glass to glass by 0.6 to 1.2 V, depending on the layer, so only the mean of many is a prediction. A state's shares are as our DFT code divides it among the atoms, and another division would give other shares.", "caution": "Some of these results are doubtful; see the notes after them.", "zero_of_the_shifts": "The blank only adds HfO₂ to HfO₂, which should shift nothing, yet its vacuum step lies 0.26 ± 0.05 V from that of the stack with no layer, for an unknown cause. So the zero of these shifts is unsure by about that much, and those from the blank were mostly more negative than the measured ones.", "threshold_shift_of_all_cells_V": {"mean": -0.288, "standard_error": 0.068, "cells": 128, "mean_from_the_stack_with_no_layer": -0.024}, "r2SCAN": {"vacuum_step_hafnia_less_silica_eV": -1.414, "slab_gap_eV": 4.348, "highest_filled_state_shares": {"O": 0.95, "Si": 0.0, "Hf": 0.05, "Lu": 0.0, "Pm": 0.0}, "lowest_empty_state_shares": {"O": 0.46, "Si": 0.01, "Hf": 0.51, "Lu": 0.01, "Pm": 0.02}, "threshold_shift_V": -0.157, "largest_force_left_eV_per_angstrom": 0.788, "dopants": {"Lu": {"effective_coordination_number": 5.45, "oxygen_bond_angstrom": 2.214, "share_of_its_oxygens_on_Si": 0.6, "share_of_its_oxygens_on_Hf": 0.5}, "Pm": {"effective_coordination_number": 4.89, "oxygen_bond_angstrom": 2.353, "share_of_its_oxygens_on_Si": 0.67, "share_of_its_oxygens_on_Hf": 0.58}}, "Si_O_Si_bridges": 38, "oxygens_on_one_Si": 20, "O_O_bonds": 0}, "structure_from_the_learned_potentials": {"cell_angstrom": [10.5, 10.5, 29.0], "elements": "O Si Si O O Si Si O O Si O O O O O O Si Si O O O O O Si O O O O O Si O O Si Si Si O O O O O Si O Si O O Si O Si O O O O O O Si Si Si O Si O Si O O O O O Si Si Si O O O O O O O Hf O O Hf Hf O Hf O Hf O O Hf O O O Hf O O Hf O Hf O O Hf O O O O Hf O O O Hf Hf O O O Hf O Hf O Hf O O O Hf O Hf O Hf O O O Hf O O Hf O O Hf O Hf O O O Hf O O Lu O O Pm O O Lu O Pm O Lu O O O Lu O O Lu O Lu", "tags": "01110110100100100000110011110000010110001101001101000110001101001101100012212112121121211212222111121122221221122221211121122112121112212211212211111111111111111111", "positions_angstrom": [[3.617, 1.126, 7.358], [7.476, 0.144, 11.735], [4.686, 9.44, 12.286], [5.809, 0.055, 11.844], [2.63, 7.328, 5.531], [7.075, 5.758, 11.921], [10.421, 3.17, 10.867], [6.095, 4.151, 5.768], [8.108, 9.294, 12.241], [1.507, 3.139, 6.154], [9.418, 0.23, 5.985], [1.856, 8.11, 10.021], [2.141, 4.634, 5.915], [0.182, 6.115, 5.977], [6.031, 2.939, 10.163], [10.441, 2.784, 5.822], [6.279, 2.517, 5.959], [1.749, 6.162, 6.307], [7.219, 9.412, 6.837], [8.988, 1.961, 7.908], [3.003, 1.406, 9.698], [7.65, 1.47, 12.705], [2.459, 2.173, 5.258], [8.832, 9.543, 6.938], [6.423, 4.544, 12.81], [4.422, 8.521, 10.986], [10.287, 6.769, 11.014], [3.354, 10.277, 12.601], [9.32, 8.074, 6.542], [2.61, 7.685, 8.627], [4.846, 8.746, 6.298], [6.202, 2.205, 7.558], [6.778, 5.261, 6.759], [5.468, 8.233, 15.227], [9.443, 6.507, 6.913], [7.852, 0.59, 10.198], [8.115, 5.419, 10.71], [1.699, 2.822, 7.749], [9.465, 6.393, 8.545], [7.808, 2.2, 5.507], [0.771, 9.987, 13.682], [5.926, 6.524, 10.998], [3.26, 8.761, 6.075], [10.194, 4.307, 9.737], [5.09, 1.649, 5.242], [9.194, 1.832, 6.283], [0.819, 9.027, 12.322], [1.154, 7.672, 11.411], [9.324, 9.931, 8.436], [8.062, 6.468, 13.036], [3.969, 6.852, 8.941], [2.619, 8.9, 7.552], [6.53, 4.688, 8.259], [10.184, 1.644, 10.21], [5.483, 1.297, 16.493], [3.077, 2.262, 8.385], [6.088, 8.315, 7.204], [6.265, 6.781, 6.714], [9.494, 5.731, 9.968], [5.074, 0.756, 15.039], [3.602, 1.123, 5.727], [5.983, 2.842, 16.414], [8.343, 5.433, 6.414], [1.749, 6.509, 7.915], [1.136, 1.049, 13.289], [9.814, 10.127, 14.345], [5.746, 3.326, 8.636], [9.088, 0.91, 9.181], [5.139, 7.492, 9.954], [5.972, 8.356, 8.837], [3.092, 10.142, 5.224], [4.138, 3.494, 8.485], [1.952, 9.727, 14.814], [0.209, 7.874, 21.752], [0.257, 9.625, 23.707], [6.571, 4.723, 17.892], [1.623, 9.623, 22.232], [3.867, 2.305, 12.957], [6.671, 7.973, 18.098], [6.872, 2.616, 22.25], [7.697, 9.706, 18.417], [5.461, 0.871, 21.762], [5.385, 4.518, 19.541], [8.372, 5.792, 16.279], [9.464, 4.367, 23.342], [1.648, 0.68, 18.083], [8.316, 9.621, 23.772], [0.094, 4.569, 19.667], [10.461, 7.213, 14.408], [7.983, 4.366, 21.964], [9.461, 6.22, 20.118], [6.872, 6.117, 22.25], [3.059, 9.621, 23.766], [8.318, 6.121, 23.772], [1.623, 2.622, 22.229], [6.816, 9.536, 20.116], [5.403, 7.894, 19.678], [4.172, 1.042, 17.454], [6.587, 2.865, 19.772], [6.875, 9.618, 22.246], [9.034, 4.016, 18.56], [0.056, 4.256, 14.669], [5.502, 2.617, 23.723], [5.456, 4.366, 21.764], [1.622, 6.123, 22.232], [2.738, 7.874, 21.948], [4.247, 6.346, 19.024], [7.987, 7.868, 21.959], [9.462, 7.869, 23.342], [0.265, 0.839, 19.626], [6.603, 6.129, 20.134], [5.458, 7.862, 21.763], [8.317, 2.616, 23.776], [9.464, 0.87, 23.341], [5.503, 6.115, 23.723], [0.338, 7.69, 19.525], [0.207, 4.372, 21.751], [3.072, 9.568, 17.725], [3.687, 3.892, 18.544], [0.162, 6.094, 17.939], [0.259, 2.622, 23.708], [9.994, 4.624, 16.507], [4.24, 8.807, 16.227], [4.205, 4.37, 23.344], [5.502, 9.619, 23.713], [2.56, 2.452, 17.619], [1.591, 5.996, 20.065], [2.74, 0.871, 21.946], [2.668, 5.729, 16.164], [4.205, 7.87, 23.344], [1.153, 3.93, 17.784], [2.466, 2.284, 15.696], [7.59, 2.684, 17.995], [2.736, 4.375, 21.948], [0.258, 6.121, 23.709], [2.495, 5.805, 18.052], [0.211, 0.876, 21.75], [4.207, 0.869, 23.343], [1.968, 7.913, 18.038], [5.376, 6.614, 15.335], [7.989, 0.869, 21.956], [3.224, 1.03, 14.355], [3.06, 2.622, 23.759], [3.06, 6.124, 23.763], [6.513, 4.949, 15.688], [4.946, 8.545, 13.643], [1.408, 3.335, 11.407], [2.337, 7.29, 14.667], [1.078, 2.626, 20.041], [9.505, 3.526, 12.178], [8.566, 8.347, 14.073], [8.75, 2.984, 16.233], [9.503, 2.123, 14.057], [1.818, 6.612, 12.436], [8.102, 6.325, 18.444], [4.086, 9.302, 19.283], [6.797, 0.708, 17.298], [1.065, 9.57, 20.101], [10.211, 5.594, 13.065], [8.936, 1.011, 18.801], [9.303, 8.554, 18.556], [5.859, 2.618, 12.137], [6.959, 8.794, 15.391], [2.396, 1.567, 11.548]]}, "structure_after_r2SCAN": {"cell_angstrom": [10.5, 10.5, 29.0], "elements": "O Si Si O O Si Si O O Si O O O O O O Si Si O O O O O Si O O O O O Si O O Si Si Si O O O O O Si O Si O O Si O Si O O O O O O Si Si Si O Si O Si O O O O O Si Si Si O O O O O O O Hf O O Hf Hf O Hf O Hf O O Hf O O O Hf O O Hf O Hf O O Hf O O O O Hf O O O Hf Hf O O O Hf O Hf O Hf O O O Hf O Hf O Hf O O O Hf O O Hf O O Hf O Hf O O O Hf O O Lu O O Pm O O Lu O Pm O Lu O O O Lu O O Lu O Lu", "tags": "01110110100100100000110011110000010110001101001101000110001101001101100012212112121121211212222111121122221221122221211121122112121112212211212211111111111111111111", "positions_angstrom": [[3.617, 1.126, 7.358], [7.414, 0.049, 11.705], [4.547, 9.548, 12.065], [5.735, 0.062, 11.595], [2.63, 7.328, 5.531], [6.945, 5.657, 11.814], [10.206, 3.108, 10.767], [6.095, 4.151, 5.768], [8.014, 9.182, 12.217], [1.507, 3.139, 6.154], [9.418, 0.23, 5.985], [1.746, 8.134, 9.964], [2.141, 4.634, 5.915], [0.182, 6.115, 5.977], [6.047, 2.91, 10.147], [10.441, 2.784, 5.822], [6.279, 2.517, 5.959], [1.749, 6.162, 6.307], [7.219, 9.412, 6.837], [8.988, 1.961, 7.908], [3.093, 1.449, 9.727], [7.52, 1.359, 12.682], [2.459, 2.173, 5.258], [8.832, 9.543, 6.938], [6.24, 4.436, 12.682], [4.296, 8.564, 10.825], [10.284, 6.598, 11.015], [3.171, 10.323, 12.365], [9.32, 8.074, 6.542], [2.61, 7.685, 8.627], [4.846, 8.746, 6.298], [6.202, 2.205, 7.558], [6.778, 5.261, 6.759], [5.488, 8.332, 14.918], [9.443, 6.507, 6.913], [7.905, 0.573, 10.213], [7.963, 5.426, 10.574], [1.699, 2.822, 7.749], [9.465, 6.393, 8.545], [7.808, 2.2, 5.507], [0.656, 9.91, 13.68], [5.782, 6.501, 11.0], [3.26, 8.761, 6.075], [9.996, 4.213, 9.625], [5.09, 1.649, 5.242], [9.194, 1.832, 6.283], [0.732, 8.819, 12.403], [1.113, 7.585, 11.34], [9.324, 9.931, 8.436], [7.866, 6.273, 12.985], [3.969, 6.852, 8.941], [2.619, 8.9, 7.552], [6.53, 4.688, 8.259], [10.279, 1.567, 10.138], [5.336, 1.52, 15.849], [3.077, 2.262, 8.385], [6.088, 8.315, 7.204], [6.265, 6.781, 6.714], [9.387, 5.675, 9.928], [5.083, 1.045, 14.335], [3.602, 1.123, 5.727], [5.694, 3.083, 15.897], [8.343, 5.433, 6.414], [1.749, 6.509, 7.915], [0.898, 0.95, 13.2], [9.734, 9.894, 14.394], [5.746, 3.326, 8.636], [9.077, 0.881, 9.153], [5.11, 7.5, 9.926], [5.972, 8.356, 8.837], [3.092, 10.142, 5.224], [4.138, 3.494, 8.485], [1.912, 9.726, 14.747], [0.043, 8.032, 21.066], [0.091, 9.783, 23.021], [6.49, 4.892, 17.286], [1.457, 9.781, 21.546], [3.5, 2.356, 12.648], [6.422, 8.092, 17.473], [6.706, 2.775, 21.564], [7.485, 9.817, 17.62], [5.295, 1.03, 21.076], [5.269, 4.71, 18.901], [8.258, 6.251, 15.684], [9.298, 4.526, 22.656], [1.429, 0.828, 17.43], [8.15, 9.779, 23.086], [-0.068, 4.745, 18.989], [10.595, 6.572, 14.353], [7.817, 4.524, 21.278], [9.285, 6.36, 19.472], [6.706, 6.276, 21.564], [2.893, 9.78, 23.08], [8.152, 6.279, 23.086], [1.457, 2.78, 21.543], [6.666, 9.704, 19.391], [5.169, 8.129, 19.031], [3.915, 1.13, 16.589], [6.484, 3.045, 19.16], [6.709, 9.777, 21.56], [8.986, 4.14, 17.77], [0.14, 3.841, 14.374], [5.336, 2.775, 23.037], [5.29, 4.524, 21.078], [1.456, 6.282, 21.546], [2.572, 8.032, 21.262], [4.098, 6.489, 18.47], [7.82, 8.027, 21.273], [9.296, 8.028, 22.656], [0.052, 0.969, 18.935], [6.44, 6.327, 19.496], [5.292, 8.02, 21.077], [8.151, 2.774, 23.09], [9.298, 1.028, 22.655], [5.337, 6.273, 23.037], [0.15, 7.844, 18.844], [0.04, 4.53, 21.065], [2.813, 9.717, 17.071], [3.564, 4.001, 18.042], [-0.002, 6.316, 17.34], [0.093, 2.781, 23.022], [9.908, 5.023, 15.815], [4.214, 8.88, 15.818], [4.039, 4.529, 22.658], [5.335, 9.777, 23.027], [2.342, 2.655, 17.166], [1.426, 6.167, 19.423], [2.574, 1.029, 21.26], [2.782, 5.771, 15.625], [4.039, 8.028, 22.658], [1.07, 4.221, 17.181], [2.244, 2.545, 15.252], [7.411, 2.918, 17.361], [2.57, 4.533, 21.262], [0.092, 6.279, 23.023], [2.41, 5.949, 17.475], [0.045, 1.035, 21.064], [4.04, 1.028, 22.657], [1.832, 8.01, 17.359], [5.359, 6.73, 14.862], [7.823, 1.027, 21.27], [3.057, 1.17, 14.145], [2.894, 2.78, 23.073], [2.894, 6.282, 23.078], [6.578, 5.024, 14.917], [4.888, 8.669, 13.38], [1.139, 3.453, 11.444], [2.586, 7.401, 14.304], [0.951, 2.749, 19.294], [9.245, 3.384, 12.031], [8.611, 7.978, 14.019], [8.275, 3.498, 15.45], [9.277, 2.018, 13.943], [2.003, 6.564, 12.222], [7.891, 6.534, 17.834], [3.839, 9.521, 18.667], [6.618, 0.95, 16.67], [0.878, 9.715, 19.416], [10.829, 5.066, 12.763], [8.78, 1.163, 18.033], [9.102, 8.698, 17.869], [5.62, 2.45, 12.071], [6.963, 8.959, 15.15], [2.003, 1.508, 11.348]]}, "notes_on_the_results": {"known_limit": "Where our DFT code holds a lanthanide's 4f shell in the core, it uses pslibrary's PAW files with an added f projector. That projector was set by agreement with VASP, so a repeat in VASP isn't wholly independent. "}, "run_times": ["melt and quench of 2 cells with the learned potential PET-MAD, 64 runs (164 atoms): 2,552 to 5,030 s each on 4 vCPUs (AMD EPYC, Intel Xeon).", "r²SCAN relaxation in our DFT code, 128 runs (164 atoms): 147 to 1,136 s each on 16 vCPUs (AMD EPYC, Intel Xeon).", "HSE06 single point in our DFT code, 4 runs (164 atoms): 464 to 1,301 s each on 16 vCPUs (AMD EPYC, Intel Xeon)."]}